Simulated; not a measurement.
{"series": "on α-cristobalite SiO₂(101) with 4.9 single silanols per nm²: first SiH₂L₂ binds at O–H and loses L as HL; and in this step H₂ replaces the grafted group's L with H, releasing HL", "what_changes": "the ligand L", "about": "These values are gathered from the members' own records, and the series may have further members that aren't given here. A pair of members is compared in the methods that have both. The methods disagree on it if two put it in opposite orders, each by more than any stated margin, and it's otherwise too close to tell if one is within that margin. Signs are counted likewise. A percentage is null where the mean size is within the margin. Agreement between methods doesn't show that they're right.", "quantities": [{"quantity": "the barrier from the lowest earlier minimum on the surface to the saddle, in eV", "methods_and_checks": ["Plane-wave PAW DFT on slabs in VASP 6.6.1, with no zero-point terms. A learned potential proposed the structures, r²SCAN+rVV10 converged them, and any other method is a single point on those. This sort of step missed our check against measurements. Against 4 measured apparent activation energies, of silanes with silica's OH and of water with Al–CH₃, with zero-point terms added, r²SCAN+rVV10 was off by 0.27 eV on average (31% of their mean size), and too low in 2. On the same structures the error was 0.26 eV (30%) in HSE06-D3(BJ), 0.28 eV (33%) in rev-vdW-DF2, 0.48 eV (56%) in RPBE. Of 5 differences over 0.3 eV between those cases, r²SCAN+rVV10 had the right sign in 3, and was off by 0.45 eV (55%) on average. One reference was measured in supercritical CO₂, and one is our slope through two measured rates. No barrier of a metal precursor, or on a nitride, was checked. As a rough test of energies, one molecule's ligand exchanges in r²SCAN+rVV10 released this share of a whole cycle's measured heat, which includes the film's condensation: 72% for Al₂O₃. These checks, and any counts of repeated searches, are from calculations in our DFT code, another code. On our DFT code's structures for 81 cases, VASP's barriers and energies differed from that code's by a mean 0.016 eV in r²SCAN+rVV10 (1.4% of their mean size), by 0.009 eV or less in HSE06-D3(BJ) and RPBE (under 1%), and by 0.031 eV in rev-vdW-DF2 (3%). In the 38 quickest of 64 cases that were repeated whole, r²SCAN+rVV10's values differed by a median 0.013 eV (1%). But three of those searches ended with another path or site, and had values up to fourfold, or 1.5 eV, apart. RPBE has no dispersion term, so can put a state that dispersion binds, as it does a large adsorbed molecule, far too high. The methods' agreement is therefore also counted without it. A value “on a cluster” is a hybrid's on the slab, corrected to the named method on a cluster that is cut from it, and so isn't independent of that hybrid's."], "members": [{"member": "I", "r²SCAN+rVV10": 1.39, "CCSD(T) on a cluster": 1.71, "HSE06-D3(BJ)": 1.46, "rev-vdW-DF2": 1.39, "RPBE": 1.85, "ωB97M-V on a cluster": 1.58}, {"member": "NEt₂", "note": "Its own record lists a doubt.", "r²SCAN+rVV10": 1.86, "CCSD(T) on a cluster": 2.07, "HSE06-D3(BJ)": 1.8, "rev-vdW-DF2": 1.86, "RPBE": 1.86, "ωB97M-V on a cluster": 1.99}, {"member": "NHtBu", "note": "Its own record lists a doubt.", "r²SCAN+rVV10": 1.62, "CCSD(T) on a cluster": 1.8, "HSE06-D3(BJ)": 1.58, "rev-vdW-DF2": 1.59, "RPBE": 1.72, "ωB97M-V on a cluster": 1.67}], "agreement": {"margin": 0.03, "all methods but CCSD(T) on a cluster and RPBE and ωB97M-V on a cluster": {"on_each_member's_sign": {"agree": 3, "disagree": 0}, "on_each_pair's_order": {"agree": 3, "disagree": 0}}, "all methods": {"on_each_member's_sign": {"agree": 3, "disagree": 0}, "on_each_pair's_order": {"agree": 1, "disagree": 1, "too_close_to_tell": 1}}, "HSE06-D3(BJ) against r²SCAN+rVV10": {"on_each_member's_sign": {"agree": 3, "disagree": 0}, "on_each_pair's_order": {"agree": 3, "disagree": 0}, "mean_difference": -0.01, "mean_absolute_difference_as_percent_of_the_mean_size": 3.5, "mean_absolute_difference_in_changes_between_members_as_percent_of_their_mean_size": 27.7}, "rev-vdW-DF2 against r²SCAN+rVV10": {"on_each_member's_sign": {"agree": 3, "disagree": 0}, "on_each_pair's_order": {"agree": 3, "disagree": 0}, "mean_difference": -0.01, "mean_absolute_difference_as_percent_of_the_mean_size": 0.6, "mean_absolute_difference_in_changes_between_members_as_percent_of_their_mean_size": 6.4}, "CCSD(T) on a cluster against r²SCAN+rVV10": {"on_each_member's_sign": {"agree": 3, "disagree": 0}, "on_each_pair's_order": {"agree": 3, "disagree": 0}, "mean_difference": 0.237, "mean_absolute_difference_as_percent_of_the_mean_size": 14.6, "mean_absolute_difference_in_changes_between_members_as_percent_of_their_mean_size": 29.8}, "RPBE against r²SCAN+rVV10": {"on_each_member's_sign": {"agree": 3, "disagree": 0}, "on_each_pair's_order": {"agree": 1, "disagree": 1, "too_close_to_tell": 1}, "mean_difference": 0.187, "mean_absolute_difference_as_percent_of_the_mean_size": 11.5, "mean_absolute_difference_in_changes_between_members_as_percent_of_their_mean_size": 97.9}, "ωB97M-V on a cluster against r²SCAN+rVV10": {"on_each_member's_sign": {"agree": 3, "disagree": 0}, "on_each_pair's_order": {"agree": 3, "disagree": 0}, "mean_difference": 0.123, "mean_absolute_difference_as_percent_of_the_mean_size": 7.6, "mean_absolute_difference_in_changes_between_members_as_percent_of_their_mean_size": 29.8}}}, {"quantity": "the largest rise on the whole way from the reactants to the products, any desorption included, in eV", "methods_and_checks": ["Plane-wave PAW DFT on slabs in VASP 6.6.1, with no zero-point terms. A learned potential proposed the structures, r²SCAN+rVV10 converged them, and any other method is a single point on those. This sort of step missed our check against measurements. Against 4 measured apparent activation energies, of silanes with silica's OH and of water with Al–CH₃, with zero-point terms added, r²SCAN+rVV10 was off by 0.27 eV on average (31% of their mean size), and too low in 2. On the same structures the error was 0.26 eV (30%) in HSE06-D3(BJ), 0.28 eV (33%) in rev-vdW-DF2, 0.48 eV (56%) in RPBE. Of 5 differences over 0.3 eV between those cases, r²SCAN+rVV10 had the right sign in 3, and was off by 0.45 eV (55%) on average. One reference was measured in supercritical CO₂, and one is our slope through two measured rates. No barrier of a metal precursor, or on a nitride, was checked. As a rough test of energies, one molecule's ligand exchanges in r²SCAN+rVV10 released this share of a whole cycle's measured heat, which includes the film's condensation: 72% for Al₂O₃. These checks, and any counts of repeated searches, are from calculations in our DFT code, another code. On our DFT code's structures for 81 cases, VASP's barriers and energies differed from that code's by a mean 0.016 eV in r²SCAN+rVV10 (1.4% of their mean size), by 0.009 eV or less in HSE06-D3(BJ) and RPBE (under 1%), and by 0.031 eV in rev-vdW-DF2 (3%). In the 38 quickest of 64 cases that were repeated whole, r²SCAN+rVV10's values differed by a median 0.013 eV (1%). But three of those searches ended with another path or site, and had values up to fourfold, or 1.5 eV, apart. RPBE has no dispersion term, so can put a state that dispersion binds, as it does a large adsorbed molecule, far too high. The methods' agreement is therefore also counted without it. A value “on a cluster” is a hybrid's on the slab, corrected to the named method on a cluster that is cut from it, and so isn't independent of that hybrid's."], "members": [{"member": "I", "r²SCAN+rVV10": 1.39, "CCSD(T) on a cluster": 1.71, "HSE06-D3(BJ)": 1.46, "rev-vdW-DF2": 1.39, "RPBE": 1.85, "ωB97M-V on a cluster": 1.58}, {"member": "NEt₂", "note": "Its own record lists a doubt.", "r²SCAN+rVV10": 1.86, "CCSD(T) on a cluster": 2.07, "HSE06-D3(BJ)": 1.8, "rev-vdW-DF2": 1.86, "RPBE": 1.96, "ωB97M-V on a cluster": 1.99}, {"member": "NHtBu", "note": "Its own record lists a doubt.", "r²SCAN+rVV10": 1.62, "CCSD(T) on a cluster": 1.8, "HSE06-D3(BJ)": 1.58, "rev-vdW-DF2": 1.59, "RPBE": 1.77, "ωB97M-V on a cluster": 1.67}], "agreement": {"margin": 0.03, "all methods but CCSD(T) on a cluster and RPBE and ωB97M-V on a cluster": {"on_each_member's_sign": {"agree": 3, "disagree": 0}, "on_each_pair's_order": {"agree": 3, "disagree": 0}}, "all methods": {"on_each_member's_sign": {"agree": 3, "disagree": 0}, "on_each_pair's_order": {"agree": 2, "disagree": 1}}, "HSE06-D3(BJ) against r²SCAN+rVV10": {"on_each_member's_sign": {"agree": 3, "disagree": 0}, "on_each_pair's_order": {"agree": 3, "disagree": 0}, "mean_difference": -0.01, "mean_absolute_difference_as_percent_of_the_mean_size": 3.5, "mean_absolute_difference_in_changes_between_members_as_percent_of_their_mean_size": 27.7}, "rev-vdW-DF2 against r²SCAN+rVV10": {"on_each_member's_sign": {"agree": 3, "disagree": 0}, "on_each_pair's_order": {"agree": 3, "disagree": 0}, "mean_difference": -0.01, "mean_absolute_difference_as_percent_of_the_mean_size": 0.6, "mean_absolute_difference_in_changes_between_members_as_percent_of_their_mean_size": 6.4}, "CCSD(T) on a cluster against r²SCAN+rVV10": {"on_each_member's_sign": {"agree": 3, "disagree": 0}, "on_each_pair's_order": {"agree": 3, "disagree": 0}, "mean_difference": 0.237, "mean_absolute_difference_as_percent_of_the_mean_size": 14.6, "mean_absolute_difference_in_changes_between_members_as_percent_of_their_mean_size": 29.8}, "RPBE against r²SCAN+rVV10": {"on_each_member's_sign": {"agree": 3, "disagree": 0}, "on_each_pair's_order": {"agree": 2, "disagree": 1}, "mean_difference": 0.237, "mean_absolute_difference_as_percent_of_the_mean_size": 14.6, "mean_absolute_difference_in_changes_between_members_as_percent_of_their_mean_size": 76.6}, "ωB97M-V on a cluster against r²SCAN+rVV10": {"on_each_member's_sign": {"agree": 3, "disagree": 0}, "on_each_pair's_order": {"agree": 3, "disagree": 0}, "mean_difference": 0.123, "mean_absolute_difference_as_percent_of_the_mean_size": 7.6, "mean_absolute_difference_in_changes_between_members_as_percent_of_their_mean_size": 29.8}}}, {"quantity": "the saddle's energy from the gas, in eV", "methods_and_checks": ["Plane-wave PAW DFT on slabs in VASP 6.6.1, with no zero-point terms. A learned potential proposed the structures, r²SCAN+rVV10 converged them, and any other method is a single point on those. This sort of step missed our check against measurements. Against 4 measured apparent activation energies, of silanes with silica's OH and of water with Al–CH₃, with zero-point terms added, r²SCAN+rVV10 was off by 0.27 eV on average (31% of their mean size), and too low in 2. On the same structures the error was 0.26 eV (30%) in HSE06-D3(BJ), 0.28 eV (33%) in rev-vdW-DF2, 0.48 eV (56%) in RPBE. Of 5 differences over 0.3 eV between those cases, r²SCAN+rVV10 had the right sign in 3, and was off by 0.45 eV (55%) on average. One reference was measured in supercritical CO₂, and one is our slope through two measured rates. No barrier of a metal precursor, or on a nitride, was checked. As a rough test of energies, one molecule's ligand exchanges in r²SCAN+rVV10 released this share of a whole cycle's measured heat, which includes the film's condensation: 72% for Al₂O₃. These checks, and any counts of repeated searches, are from calculations in our DFT code, another code. On our DFT code's structures for 81 cases, VASP's barriers and energies differed from that code's by a mean 0.016 eV in r²SCAN+rVV10 (1.4% of their mean size), by 0.009 eV or less in HSE06-D3(BJ) and RPBE (under 1%), and by 0.031 eV in rev-vdW-DF2 (3%). In the 38 quickest of 64 cases that were repeated whole, r²SCAN+rVV10's values differed by a median 0.013 eV (1%). But three of those searches ended with another path or site, and had values up to fourfold, or 1.5 eV, apart. RPBE has no dispersion term, so can put a state that dispersion binds, as it does a large adsorbed molecule, far too high. The methods' agreement is therefore also counted without it. A value “on a cluster” is a hybrid's on the slab, corrected to the named method on a cluster that is cut from it, and so isn't independent of that hybrid's."], "members": [{"member": "I", "r²SCAN+rVV10": 1.32, "CCSD(T) on a cluster": 1.63, "HSE06-D3(BJ)": 1.36, "rev-vdW-DF2": 1.31, "RPBE": 1.85, "ωB97M-V on a cluster": 1.49}, {"member": "NEt₂", "note": "Its own record lists a doubt.", "r²SCAN+rVV10": 1.81, "CCSD(T) on a cluster": 2.02, "HSE06-D3(BJ)": 1.73, "rev-vdW-DF2": 1.81, "RPBE": 1.96, "ωB97M-V on a cluster": 1.92}, {"member": "NHtBu", "note": "Its own record lists a doubt.", "r²SCAN+rVV10": 1.55, "CCSD(T) on a cluster": 1.72, "HSE06-D3(BJ)": 1.49, "rev-vdW-DF2": 1.51, "RPBE": 1.77, "ωB97M-V on a cluster": 1.59}], "agreement": {"margin": 0.03, "all methods but CCSD(T) on a cluster and RPBE and ωB97M-V on a cluster": {"on_each_member's_sign": {"agree": 3, "disagree": 0}, "on_each_pair's_order": {"agree": 3, "disagree": 0}}, "all methods": {"on_each_member's_sign": {"agree": 3, "disagree": 0}, "on_each_pair's_order": {"agree": 2, "disagree": 1}}, "HSE06-D3(BJ) against r²SCAN+rVV10": {"on_each_member's_sign": {"agree": 3, "disagree": 0}, "on_each_pair's_order": {"agree": 3, "disagree": 0}, "mean_difference": -0.0333, "mean_absolute_difference_as_percent_of_the_mean_size": 3.8, "mean_absolute_difference_in_changes_between_members_as_percent_of_their_mean_size": 24.5}, "rev-vdW-DF2 against r²SCAN+rVV10": {"on_each_member's_sign": {"agree": 3, "disagree": 0}, "on_each_pair's_order": {"agree": 3, "disagree": 0}, "mean_difference": -0.0167, "mean_absolute_difference_as_percent_of_the_mean_size": 1.1, "mean_absolute_difference_in_changes_between_members_as_percent_of_their_mean_size": 8.2}, "CCSD(T) on a cluster against r²SCAN+rVV10": {"on_each_member's_sign": {"agree": 3, "disagree": 0}, "on_each_pair's_order": {"agree": 3, "disagree": 0}, "mean_difference": 0.23, "mean_absolute_difference_as_percent_of_the_mean_size": 14.7, "mean_absolute_difference_in_changes_between_members_as_percent_of_their_mean_size": 28.6}, "RPBE against r²SCAN+rVV10": {"on_each_member's_sign": {"agree": 3, "disagree": 0}, "on_each_pair's_order": {"agree": 2, "disagree": 1}, "mean_difference": 0.3, "mean_absolute_difference_as_percent_of_the_mean_size": 19.2, "mean_absolute_difference_in_changes_between_members_as_percent_of_their_mean_size": 77.6}, "ωB97M-V on a cluster against r²SCAN+rVV10": {"on_each_member's_sign": {"agree": 3, "disagree": 0}, "on_each_pair's_order": {"agree": 3, "disagree": 0}, "mean_difference": 0.107, "mean_absolute_difference_as_percent_of_the_mean_size": 6.8, "mean_absolute_difference_in_changes_between_members_as_percent_of_their_mean_size": 26.5}}}, {"quantity": "the adsorption energy, in eV", "methods_and_checks": ["Plane-wave PAW DFT on slabs in VASP 6.6.1, with no zero-point terms. A learned potential proposed the structures, r²SCAN+rVV10 converged them, and any other method is a single point on those. This sort of step missed our check against measurements. Against 4 measured apparent activation energies, of silanes with silica's OH and of water with Al–CH₃, with zero-point terms added, r²SCAN+rVV10 was off by 0.27 eV on average (31% of their mean size), and too low in 2. On the same structures the error was 0.26 eV (30%) in HSE06-D3(BJ), 0.28 eV (33%) in rev-vdW-DF2, 0.48 eV (56%) in RPBE. Of 5 differences over 0.3 eV between those cases, r²SCAN+rVV10 had the right sign in 3, and was off by 0.45 eV (55%) on average. One reference was measured in supercritical CO₂, and one is our slope through two measured rates. No barrier of a metal precursor, or on a nitride, was checked. As a rough test of energies, one molecule's ligand exchanges in r²SCAN+rVV10 released this share of a whole cycle's measured heat, which includes the film's condensation: 72% for Al₂O₃. These checks, and any counts of repeated searches, are from calculations in our DFT code, another code. On our DFT code's structures for 81 cases, VASP's barriers and energies differed from that code's by a mean 0.016 eV in r²SCAN+rVV10 (1.4% of their mean size), by 0.009 eV or less in HSE06-D3(BJ) and RPBE (under 1%), and by 0.031 eV in rev-vdW-DF2 (3%). In the 38 quickest of 64 cases that were repeated whole, r²SCAN+rVV10's values differed by a median 0.013 eV (1%). But three of those searches ended with another path or site, and had values up to fourfold, or 1.5 eV, apart. RPBE has no dispersion term, so can put a state that dispersion binds, as it does a large adsorbed molecule, far too high. The methods' agreement is therefore also counted without it. A value “on a cluster” is a hybrid's on the slab, corrected to the named method on a cluster that is cut from it, and so isn't independent of that hybrid's."], "members": [{"member": "I", "r²SCAN+rVV10": -0.07, "CCSD(T) on a cluster": -0.08, "HSE06-D3(BJ)": -0.09, "rev-vdW-DF2": -0.08, "RPBE": -0.01, "ωB97M-V on a cluster": -0.08}, {"member": "NEt₂", "note": "Its own record lists a doubt.", "r²SCAN+rVV10": -0.05, "CCSD(T) on a cluster": -0.05, "HSE06-D3(BJ)": -0.07, "rev-vdW-DF2": -0.05, "RPBE": 0.11, "ωB97M-V on a cluster": -0.07}, {"member": "NHtBu", "note": "Its own record lists a doubt.", "r²SCAN+rVV10": -0.07, "CCSD(T) on a cluster": -0.08, "HSE06-D3(BJ)": -0.09, "rev-vdW-DF2": -0.07, "RPBE": 0.05, "ωB97M-V on a cluster": -0.08}], "agreement": {"margin": 0.03, "all methods but CCSD(T) on a cluster and RPBE and ωB97M-V on a cluster": {"on_each_member's_sign": {"agree": 3, "disagree": 0}, "on_each_pair's_order": {"agree": 0, "disagree": 0, "too_close_to_tell": 3}}, "all methods": {"on_each_member's_sign": {"agree": 0, "disagree": 2, "too_close_to_tell": 1}, "on_each_pair's_order": {"agree": 0, "disagree": 0, "too_close_to_tell": 3}}, "HSE06-D3(BJ) against r²SCAN+rVV10": {"on_each_member's_sign": {"agree": 3, "disagree": 0}, "on_each_pair's_order": {"agree": 0, "disagree": 0, "too_close_to_tell": 3}, "mean_difference": -0.02, "mean_absolute_difference_as_percent_of_the_mean_size": 31.6, "mean_absolute_difference_in_changes_between_members_as_percent_of_their_mean_size": null}, "rev-vdW-DF2 against r²SCAN+rVV10": {"on_each_member's_sign": {"agree": 3, "disagree": 0}, "on_each_pair's_order": {"agree": 0, "disagree": 0, "too_close_to_tell": 3}, "mean_difference": -0.00333, "mean_absolute_difference_as_percent_of_the_mean_size": 5.3, "mean_absolute_difference_in_changes_between_members_as_percent_of_their_mean_size": null}, "CCSD(T) on a cluster against r²SCAN+rVV10": {"on_each_member's_sign": {"agree": 3, "disagree": 0}, "on_each_pair's_order": {"agree": 0, "disagree": 0, "too_close_to_tell": 3}, "mean_difference": -0.00667, "mean_absolute_difference_as_percent_of_the_mean_size": 10.5, "mean_absolute_difference_in_changes_between_members_as_percent_of_their_mean_size": null}, "RPBE against r²SCAN+rVV10": {"on_each_member's_sign": {"agree": 0, "disagree": 2, "too_close_to_tell": 1}, "on_each_pair's_order": {"agree": 0, "disagree": 0, "too_close_to_tell": 3}, "mean_difference": 0.113, "mean_absolute_difference_as_percent_of_the_mean_size": 178.9, "mean_absolute_difference_in_changes_between_members_as_percent_of_their_mean_size": null}, "ωB97M-V on a cluster against r²SCAN+rVV10": {"on_each_member's_sign": {"agree": 3, "disagree": 0}, "on_each_pair's_order": {"agree": 0, "disagree": 0, "too_close_to_tell": 3}, "mean_difference": -0.0133, "mean_absolute_difference_as_percent_of_the_mean_size": 21.1, "mean_absolute_difference_in_changes_between_members_as_percent_of_their_mean_size": null}}}, {"quantity": "the reaction energy, in eV", "methods_and_checks": ["Plane-wave PAW DFT on slabs in VASP 6.6.1, with no zero-point terms. A learned potential proposed the structures, r²SCAN+rVV10 converged them, and any other method is a single point on those. This sort of step missed our check against measurements. Against 4 measured apparent activation energies, of silanes with silica's OH and of water with Al–CH₃, with zero-point terms added, r²SCAN+rVV10 was off by 0.27 eV on average (31% of their mean size), and too low in 2. On the same structures the error was 0.26 eV (30%) in HSE06-D3(BJ), 0.28 eV (33%) in rev-vdW-DF2, 0.48 eV (56%) in RPBE. Of 5 differences over 0.3 eV between those cases, r²SCAN+rVV10 had the right sign in 3, and was off by 0.45 eV (55%) on average. One reference was measured in supercritical CO₂, and one is our slope through two measured rates. No barrier of a metal precursor, or on a nitride, was checked. As a rough test of energies, one molecule's ligand exchanges in r²SCAN+rVV10 released this share of a whole cycle's measured heat, which includes the film's condensation: 72% for Al₂O₃. These checks, and any counts of repeated searches, are from calculations in our DFT code, another code. On our DFT code's structures for 81 cases, VASP's barriers and energies differed from that code's by a mean 0.016 eV in r²SCAN+rVV10 (1.4% of their mean size), by 0.009 eV or less in HSE06-D3(BJ) and RPBE (under 1%), and by 0.031 eV in rev-vdW-DF2 (3%). In the 38 quickest of 64 cases that were repeated whole, r²SCAN+rVV10's values differed by a median 0.013 eV (1%). But three of those searches ended with another path or site, and had values up to fourfold, or 1.5 eV, apart. RPBE has no dispersion term, so can put a state that dispersion binds, as it does a large adsorbed molecule, far too high. The methods' agreement is therefore also counted without it. A value “on a cluster” is a hybrid's on the slab, corrected to the named method on a cluster that is cut from it, and so isn't independent of that hybrid's."], "members": [{"member": "I", "r²SCAN+rVV10": 0.95, "HSE06-D3(BJ)": 0.96, "rev-vdW-DF2": 0.92, "RPBE": 0.69}, {"member": "NEt₂", "note": "Its own record lists a doubt.", "r²SCAN+rVV10": 0.96, "CCSD(T) on a cluster": 0.95, "HSE06-D3(BJ)": 0.85, "rev-vdW-DF2": 0.96, "RPBE": 0.16, "ωB97M-V on a cluster": 0.92}, {"member": "NHtBu", "note": "Its own record lists a doubt.", "r²SCAN+rVV10": 1.1, "CCSD(T) on a cluster": 1.07, "HSE06-D3(BJ)": 1.01, "rev-vdW-DF2": 1.07, "RPBE": 0.3, "ωB97M-V on a cluster": 1.07}], "agreement": {"margin": 0.03, "all methods but RPBE and CCSD(T) on a cluster and ωB97M-V on a cluster": {"on_each_member's_sign": {"agree": 3, "disagree": 0}, "on_each_pair's_order": {"agree": 2, "disagree": 1}}, "all methods": {"on_each_member's_sign": {"agree": 3, "disagree": 0}, "on_each_pair's_order": {"agree": 1, "disagree": 2}}, "HSE06-D3(BJ) against r²SCAN+rVV10": {"on_each_member's_sign": {"agree": 3, "disagree": 0}, "on_each_pair's_order": {"agree": 2, "disagree": 0, "too_close_to_tell": 1}, "mean_difference": -0.0633, "mean_absolute_difference_as_percent_of_the_mean_size": 7.0, "mean_absolute_difference_in_changes_between_members_as_percent_of_their_mean_size": 80.0}, "rev-vdW-DF2 against r²SCAN+rVV10": {"on_each_member's_sign": {"agree": 3, "disagree": 0}, "on_each_pair's_order": {"agree": 2, "disagree": 0, "too_close_to_tell": 1}, "mean_difference": -0.02, "mean_absolute_difference_as_percent_of_the_mean_size": 2.0, "mean_absolute_difference_in_changes_between_members_as_percent_of_their_mean_size": 20.0}, "RPBE against r²SCAN+rVV10": {"on_each_member's_sign": {"agree": 3, "disagree": 0}, "on_each_pair's_order": {"agree": 1, "disagree": 1, "too_close_to_tell": 1}, "mean_difference": -0.62, "mean_absolute_difference_as_percent_of_the_mean_size": 61.8, "mean_absolute_difference_in_changes_between_members_as_percent_of_their_mean_size": 360.0}, "CCSD(T) on a cluster against r²SCAN+rVV10": {"on_each_member's_sign": {"agree": 2, "disagree": 0}, "on_each_pair's_order": {"agree": 1, "disagree": 0}, "mean_difference": -0.02, "mean_absolute_difference_as_percent_of_the_mean_size": 1.9, "mean_absolute_difference_in_changes_between_members_as_percent_of_their_mean_size": 14.3}, "ωB97M-V on a cluster against r²SCAN+rVV10": {"on_each_member's_sign": {"agree": 2, "disagree": 0}, "on_each_pair's_order": {"agree": 1, "disagree": 0}, "mean_difference": -0.035, "mean_absolute_difference_as_percent_of_the_mean_size": 3.4, "mean_absolute_difference_in_changes_between_members_as_percent_of_their_mean_size": 7.1}}}]}